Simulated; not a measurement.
{"formula": "Ag5(PO4)Se", "space_group": "P4/nmm", "property": "point defect", "of": {"defect": "C on O's site"}, "method": {"name": "r²SCAN supercell at one k-point, searched from several starting structures in PBEsol, corrected for its size, and set against HSE06's band edges", "program": "VASP 6.6.1, with our DFT code for the band edges and the permittivity, and pydefect 0.10.1 for the correction", "known_error": "Twenty-four acceptors' levels were 0.26 eV from measured ones on average, and mostly too deep; formation energies were 0.5 eV off for Schottky and Frenkel pairs, nearly all in halides, and a like calculation of neutral oxygen vacancies was 0.8 eV off."}, "notes": ["Charges from +2 to −2 were calculated, in a supercell of 66 atoms whose images lie 9.7 Å apart. There, at one mean-value k-point, away from Γ, VASP relaxed 15 defect structures with PBEsol, and then, with r²SCAN, the best at each charge that the defect held. A relaxation stops, often at its first step in the second functional, once it is predicted to gain under 4 meV more in the first or 8 meV in the second, and that gain is counted. One that runs out of steps may have up to 50 meV left. The size correction (after Kumagai and Oba) uses a static permittivity of 10.4 to 15.1 by axis.", "O₂ is taken as no richer than at 1000 K and 1 bar, and all else is at 0 K.", "The remaining notes are on the crystal's structure and ground state.", "r²SCAN puts Cu's and Ag's filled d levels too high, so such a compound's gap is typically 0.8 to 1.5 eV too narrow, and can close."], "caution": "Some of these results are doubtful; see the notes after them.", "structure": {"origin_choice": 2, "cell": {"a": 6.872, "c": 7.29}, "sites": [["Ag", "2c", 0.25, 0.25, 0.0308], ["Ag", "8j", 0.032, 0.032, 0.3053], ["P", "2a", 0.75, 0.25, 0], ["O", "8i", 0.25, 0.5656, 0.8775], ["Se", "2c", 0.25, 0.25, 0.5082]], "relaxed_in": "r²SCAN", "starting_structure": "a calculated one from the Materials Project"}, "values": {"host_band_gap_eV": 1.35, "stable_charges": [0, -1], "further_charges_may_be_stable": true, "transition_levels": [{"charges": "0/-1", "above_valence_band_eV": 1.27, "below_conduction_band_eV": 0.08}], "formation_energy_with_fermi_level_at_valence_band_top_eV": {"0": 5.22, "-1": 6.49, "-2": 8.24}, "formation_energy_with_fermi_level_in_mid_gap_eV": 5.22, "growth_for_these_energies": {"favours_the_defect": "most", "chemical_potentials_from_elements_at_0_K_eV": {"C": -0.55, "O": -1.77}, "in_equilibrium_with": ["elemental Ag", "solid Ag₂Se from the Materials Project", "solid CO₂ from the Materials Project", "solid AgPO₃ from the Materials Project"]}, "unpaired_electrons": {"0": 2, "-1": 1}}, "ground_state": {"method": "r²SCAN", "program": "our DFT code", "energy_above_hull_meV_per_atom": 0, "magnetic_order": "none"}, "notes_on_the_results": {"notes": ["Aligned by the mean electrostatic potential, HSE06's valence-band top lies 0.53 eV below r²SCAN's, and its conduction-band bottom 0.22 eV above r²SCAN's, whose gap is 0.60 eV with the supercell's settings. Unless it is said below, a deep level stays put while those edges move, so its depth changes by that edge's shift.", "It isn't clear whether one of its orbitals shifts with a band edge from r²SCAN to HSE06, which leaves its donor level (between 0.93 and 1.35 eV below the conduction-band bottom) unsettled.", "At a charge of −1, with one unpaired electron and 51% of the atoms' spin on one C and one Ag, it has 1 P at 1.73 Å and 3 Ag at 2.10 to 2.18 Å, where O had 1 P at 1.55 Å. At a charge of 0, with two unpaired electrons and 36% of the atoms' spin on one C, it has 1 P at 1.74 Å and 3 Ag at 2.17 Å, where O had 1 P at 1.55 Å and 2 Ag at 2.36 Å. At a charge of +1, with one unpaired electron and 39% of the atoms' spin on one C, it has 1 P at 1.76 Å and 3 Ag at 2.14 to 2.17 Å, where O had 1 P at 1.55 Å and 1 Ag at 2.36 Å.", "At a charge of +2 it or the atoms near it can rearrange, but the best such structure that was found misses being stable by 0.65 eV where it comes nearest: it has 1 O at 1.47 Å and 1 P at 1.74 Å, where O had 1 P at 1.55 Å, and lies 0.7 Å off the site.", "At a charge of +1 the defect can capture an electron from the conduction-band bottom, which frees 0.93 eV. Its luminescence isn't settled, since its level (+1/0) turns on whether one of its orbitals moves with a band edge, which is in doubt, so these numbers are only for information. The atoms then move, by 2.5 amu^½ Å in mass-weighted distance, and give 0.22 eV to phonons, so the emission peaks at 0.72 eV. Of that relaxation, 0.13 eV is the correction for the cell's size, mostly for the ions' polarisation beyond it. The motion and its forces are only those within the cell. By the forces that set off that motion, the phonons' mean energy is 51 meV, and so the Huang–Rhys factor is 4.3. That makes the band 0.25 eV wide at half its height in the cold, and 0.28 eV at 300 K. The two states' parabolas cross 0.59 eV up, which is the classical barrier to capture without light. Any error in HSE06's gap passes into these energies.", "The energy at a charge of +1 turns on whether one of its orbitals shifts with a band edge from r²SCAN to HSE06, so neither that nor its levels are settled. Whether a charge more positive than 0 is stable isn't known, since that turns on an energy that this method can't give.", "These numbers aren't settled, and are only for information. With the Fermi level at the valence-band top, the formation energy came out at 5.45 eV at a charge of +2 and 4.81 eV at +1. Counted from the valence-band top, the runs put the level (+1/0) at 0.42 eV.", "At a charge of −2, where it isn't stable, the last carriers may be the band's own, which only so small a cell holds near the defect. The level (0/−1) lies inside r²SCAN's own conduction band, and would leave the gap if it moved with that edge to HSE06's. The level (0/−1) lies so near the conduction-band bottom that the charge −1 may not be stable. Each charge's spin was chosen at a k-point that splits degenerate levels, and in PBEsol unless another came close there, so a higher one may be the true one. Only the nearest neighbours are listed, so longer bonds may be left out."]}, "run_times": {"this_property": ["Our DFT code, r²SCAN single point (22 atoms, 36 k-points): 24 s on 4 vCPUs (Intel Xeon).", "Our DFT code, HSE06 single point with band energies (22 atoms, 54 k-points, bands at 1 k-point): 3.4 min on 16 vCPUs (Intel Xeon).", "Our DFT code, r²SCAN single point with band energies (22 atoms, 54 k-points, bands at 4 k-points): 37 s on 4 vCPUs (Intel Xeon).", "Our DFT code, r²SCAN DFPT Γ-point phonons, permittivity and Born charges with their ground state (22 atoms, 5×5×5 k-mesh, 8×8×8 k-mesh for the density and further k-points of its own for the field's response): 18 s on one H100 GPU.", "pydefect, finite-size charge corrections, 16 runs: 2 to 3 s each on 4 vCPUs, summing to 36 s.", "Its runs, timed or not, include those on the perfect crystal, and any on an element, but not those behind its hull of competing phases."]}}